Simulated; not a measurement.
{"formula": "NaFe2Mo3O12", "space_group": "P-1", "property": "band gap and magnetic moments under pressure", "method": {"name": "r²SCAN+U (U = 2.5 eV on Fe and 2.7 eV on Mo), from cells of slightly less and more volume with the shape and atoms relaxed, at 0 K", "program": "dft", "known_error": "In our tests of r²SCAN on nine mostly stiff crystals without moments, the gap's dE/d ln V was on average 1.0 eV from the measured one and its dE/dP 7 meV per GPa, though a soft crystal's error per GPa can be many times that, and those tests say nothing of a magnet's slopes."}, "notes": ["The remaining notes are on the crystal's structure and ground state.", "In our tests on oxides, the gap in r²SCAN with a U missed measured ones by 0.5 eV on average, and was about as often too wide as too narrow.", "r²SCAN+U can choose the wrong magnetic order, or give one to a crystal that really has none."], "caution": "Some of these results are doubtful; see the notes after them.", "values": {"gap_slope_with_pressure_meV_per_GPa": null, "gap_slope_with_log_volume_eV": null, "least_direct_gap_slope_with_log_volume_eV": null, "log_moment_slope_with_log_volume": null, "hydrostatic_bulk_modulus_GPa": null}, "structure": {"cell": {"a": 6.828, "b": 6.884, "c": 11.704, "alpha": 77.03, "beta": 76.6, "gamma": 88.94}, "sites": [["Na", "2i", 0.1849, 0.11, 0.3705], ["Fe", "2i", 0.3088, 0.7947, 0.9069], ["Fe", "2i", 0.3198, 0.1873, 0.6889], ["Mo", "2i", 0.2041, 0.7052, 0.2422], ["Mo", "2i", 0.2492, 0.255, 0.9998], ["Mo", "2i", 0.3451, 0.7473, 0.6035], ["O", "2i", 0.0074, 0.7504, 0.9289], ["O", "2i", 0.0191, 0.1659, 0.7137], ["O", "2i", 0.1499, 0.842, 0.5385], ["O", "2i", 0.1723, 0.4505, 0.2922], ["O", "2i", 0.2835, 0.7612, 0.0797], ["O", "2i", 0.2768, 0.0962, 0.895], ["O", "2i", 0.3054, 0.4914, 0.66], ["O", "2i", 0.3297, 0.4993, 0.9196], ["O", "2i", 0.3505, 0.8638, 0.7305], ["O", "2i", 0.3871, 0.7959, 0.3035], ["O", "2i", 0.3862, 0.1755, 0.1122], ["O", "2i", 0.4184, 0.2024, 0.5012]], "relaxed_in": "r²SCAN+U (U = 2.5 eV on Fe and 2.7 eV on Mo)", "starting_structure": "a measured one from the Crystallography Open Database"}, "ground_state": {"method": "r²SCAN+U", "program": "dft", "energy_above_hull_meV_per_atom": 9, "band_gap_eV": 0.54, "magnetic_order": "antiferromagnetic"}, "notes_on_the_results": {"notes": ["Under pressure the structure rearranges, with atoms moving by up to 0.26 Å, so the numbers that follow may be far off, and don't count as results. With 2% less and more volume (steps of 0.02 in ln V), and the shape and atoms relaxed, in the same magnetic order, the pressure changes by +0.99 and −0.52 GPa, which is a bulk modulus of 37.7 GPa. Each 1% of volume changes a by 0.46%, b by 0.13% and c by 0.17%, and the angles too. The r²SCAN+U gap changes by −12 meV when squeezed and by +4 meV when stretched. Those make no single slope. The squeezed side alone gives a dE/d ln V of 0.61 eV and the stretched side 0.21, and neither counts as a result. The least direct gap changes by −12 meV when squeezed and by +4 meV when stretched. Those make no single slope. The squeezed side alone gives a dE/d ln V of 0.61 eV and the stretched side 0.21, and neither counts as a result. The integral of the spin density's size, which is 0.49 μB per atom, changes by +0.01% when squeezed and by −0.02% when stretched, so d ln m/d ln V is −0.01."]}, "run_times": {"this_property": ["r²SCAN+U relaxation in a fixed cell, 11 runs (72 atoms, 48 k-points, spin-polarised): from 4.9 min (8 steps) to 27 min (9 steps) on 16 vCPUs, summing to 2.3 h.", "r²SCAN+U single point with band energies, 3 runs (72 atoms, 48 k-points, bands at 40 k-points, spin-polarised): 1.7 to 5.9 min each on 16 vCPUs, summing to 10 min.", "Together these used 39 vCPU-hours."]}}